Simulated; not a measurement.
{"step": "CH2C(O)CHC(CH)O* + O* → CH2C(O)CHC(C)O* + OH*", "face": "Mo(111)", "about": "Part of a network of reactions for the thermal atomic layer deposition of Mo on itself. The slab was cut from the crystal at rev-vdW-DF2's lattice (a = 3.149 Å), and is 9.7 Å thick, with its lowest 50% of atoms held. In rev-vdW-DF2 its surface energy is 8% above that of the lowest face that was tried, (110). In rev-vdW-DF2's tests of this slab with Cl, CO and an adatom, a finer k-mesh than the energies' moved an energy of adsorption by up to 0.03 eV (1.5%), a wider cell (where the site was the same) by 0.010 eV (0.6%), and more held layers by 0.06 eV (3.7%), where the percentages are of those energies' mean size.", "method": "Plane-wave PAW DFT in our DFT code. rev-vdW-DF2 made the structures and vibrations, from starts that learned potentials proposed, and r²SCAN+rVV10, optB88-vdW and RPBE are single points on those structures. optB88-vdW is close kin to rev-vdW-DF2, so their agreement shows little, and RPBE has no dispersion, so it binds large fragments too weakly. A star marks what is adsorbed. Each fragment is alone in its cell on a clean face, where a film that grows is crowded and rough. Energies are electronic, with no zero-point energy unless they say so. The slab is Mo84, with its lowest 42 atoms held, in a cell of 1.20 nm² by 25 Å, with a dipole correction. Its k-mesh is 2×2 shifted for structures and 3×3 shifted for energies, which are extrapolated from a Gaussian smearing of 0.2 eV. Each energy had a search for lower electronic states. rev-vdW-DF2's also tested for a magnet, and the other methods have spin only where it found one. Wavenumbers are with the slab held still, so by the reduced mass the stretch of a bond to one of its atoms is too low, by up to about half where that atom is much the lighter. Reactants and products are each at their lowest found, and apart, from runs that aren't among those timed here. Atoms count as bonded within 1.22 times the sum of their covalent radii plus 0.1 Å, and hollows of different stacking aren't told apart.", "search": "The learned potential PET-MAD began 18 scans and 40 guesses with the bonds half made, and refined the lowest, which it also tried at 24 other places. Another learned potential climbed from 32 copies of the lowest tops. DFT tried 4 of the lowest paths, and a lower one may exist. Moves between sites and conformers are taken to be faster than the step. One calculator jumped between all these structures, which is the likely cause of any warning on its trajectory's energy.", "known_errors": ["Against 15 barriers of small molecules on Ru, Rh, Ir and NiAl, derived from measurements (three are those of functionals that match molecular beams, one of them RPBE), the mean absolute error was 0.41 eV (46% of the mean size) in rev-vdW-DF2, 0.50 (55%) in r²SCAN+rVV10, 0.35 (39%) in optB88-vdW and 0.16 (18%) in RPBE. On average rev-vdW-DF2 put the 7 from the gas 0.56 eV (77%) too low, the 5 splittings on the surface 0.29 eV (31%) too low and the 3 recombinations 0.28 eV (22%) too high. In rev-vdW-DF2, 29 differences between them of over 0.2 eV (0.87 on average) were 58% off, and 86% had the right sign. So rev-vdW-DF2 missed our pass mark (0.2 eV and 25%, with differences under 50% off and 85% right in sign). RPBE met it. Trends between faces are barely tested. No measured case had a halogen, a precursor or a large ligand, or was on Mo or a silicide.", "A random 162 steps were searched again on PET-MAD alone, about three times as hard and from another seed. In rev-vdW-DF2 its top was over 0.1 eV lower (about 14% of a typical barrier) in 24, and that much higher in 11. Only 10 of the lower ones were converged saddles that lead to the products, and those were at most 0.5 eV lower.", "As a test of the program alone, VASP made r²SCAN+rVV10 single points on the same structures for 1099 steps of smaller fragments without spin. Its barriers differed from our DFT code's by a mean 0.004 eV (0.6% of their mean size), and by at most 0.03."], "outcome": "The top is a saddle that was converged on DFT's forces, with a negative curvature along its mode. DFT relaxations from its two sides gave the structures before and after it. Those could stop at 0.05 eV/Å, so either may be a shelf and no true minimum.", "top_above_the_reactants_eV": {"rev-vdW-DF2": 1.04, "r²SCAN+rVV10": 1.07, "optB88-vdW": 1.22, "RPBE": 1.11, "range": "0.18 eV, 16% of their mean size (0.18 eV without RPBE)"}, "reaction_energy_eV": {"rev-vdW-DF2": -0.17, "r²SCAN+rVV10": -0.27, "optB88-vdW": -0.04, "RPBE": -0.16, "range": "0.23 eV, 144% of their mean size (0.23 eV without RPBE)", "signs": "agree"}, "rates": {"about": "By transition-state theory, at kT/h over the highest in free energy of the top and the two sides, with no tunnelling, diffusion or count of equivalent paths. Where two fragments meet, a constant is per site, and is to be multiplied by both coverages. The adsorbate's atoms vibrate harmonically on a rigid slab, with imaginary modes and those under 50 cm⁻¹ raised to that, which understates the entropy of what is loosely bound.", "°C": [200, 300, 400], "forward": {"rev-vdW-DF2_zero_point_change_to_the_top_eV": -0.15, "rev-vdW-DF2_prefactor_over_the_top_at_300_°C_per_s": "6.0e+12", "log10_rate_constant_per_s": {"rev-vdW-DF2": [3.2, 4.9, 6.1], "r²SCAN+rVV10": [2.9, 4.7, 5.9], "optB88-vdW": [1.3, 3.3, 4.8], "RPBE": [2.4, 4.3, 5.6], "range": [1.9, 1.6, 1.3], "range_without_RPBE": [1.9, 1.6, 1.3]}}, "backward": {"rev-vdW-DF2_zero_point_change_to_the_top_eV": -0.15, "rev-vdW-DF2_prefactor_over_the_top_at_300_°C_per_s": "5.1e+12", "log10_rate_constant_per_s": {"rev-vdW-DF2": [1.3, 3.3, 4.7], "r²SCAN+rVV10": [0.0, 2.2, 3.8], "optB88-vdW": [0.8, 2.9, 4.4], "RPBE": [0.6, 2.7, 4.2], "range": [1.3, 1.1, 0.9], "range_without_RPBE": [1.3, 1.1, 0.9]}}}, "in_rev-vdW-DF2": {"apart": {"CH2C(O)CHC(CH)O*": "C to 3 Mo; C to 1 Mo (×3); O to 1 Mo (×2); C to 2 Mo", "O*": "O to 4 Mo", "CH2C(O)CHC(C)O*": "C to 4 Mo; C to 2 Mo (×3); O to 2 Mo; C to 1 Mo; O to 1 Mo", "OH*": "O to 2 Mo"}, "along_the_path": {"before": {"eV_against_the_top_on_the_structures_mesh": -0.46, "parting_C1–H2_Å": 1.12, "forming_H2–O12_Å": 2.11, "bonded": "C to 4 Mo; C to 3 Mo; O to 2 Mo (×2); C to 1 Mo; C to 2 Mo (×2); O to 1 Mo"}, "top": {"eV_against_the_top_on_the_structures_mesh": 0.0, "parting_C1–H2_Å": 1.42, "forming_H2–O12_Å": 1.35, "bonded": "C to 4 Mo; H to 1 Mo; C to 1 Mo (×2); O to 2 Mo (×2); C to 2 Mo (×2); O to 1 Mo"}, "after": {"eV_against_the_top_on_the_structures_mesh": -1.14, "parting_C1–H2_Å": 3.1, "forming_H2–O12_Å": 0.97, "bonded": "C to 4 Mo; C to 2 Mo (×3); O to 2 Mo (×2); C to 1 Mo; O to 1 Mo"}}, "at_the_top": {"bonds_to_the_slab_Å": {"C1–Mo(s)": [2.13, 2.2, 2.21, 2.45], "H2–Mo(s)": [1.97], "C3–Mo(s)": [2.64], "O4–Mo(s)": [2.19, 2.25], "C5–Mo(s)": [2.29], "C7–Mo(s)": [2.42, 2.46], "C8–Mo(s)": [2.37, 2.38], "O11–Mo(s)": [1.96], "O12–Mo(s)": [1.98, 2.11]}, "own_bonds_Å": {"C1–C3": 1.45, "C3–O4": 1.37, "C3–C5": 1.43, "C5–C7": 1.49, "C7–C8": 1.45, "C7–O11": 1.37}, "bader_charge_e": -3.28, "bader_charges_e": {"C1": -0.93, "C3": 0.47, "O4": -1.11, "C5": -0.2, "C7": 0.42, "C8": -0.34, "O11": -1.02, "O12": -1.05}, "work_function_eV": {"clean": 4.27, "with_it": 4.4}, "d_band_centre_of_the_bonded_atoms_when_clean_eV": -0.15, "largest_move_of_a_slab_atom_Å": 0.31, "wavenumbers_cm-1": "1522i 143 162 181 221 259 279 295 334 374 398 426 444 486 526 548 561 572 624 660 697 761 814 898 936 979 1076 1181 1195 1244 1332 1362 1450 2841 2987 2992", "structure_Å": "C1 0.00 0.00 0.54; H2 -1.20 0.34 1.23; C3 1.26 0.24 1.22; O4 1.63 1.56 1.36; C5 2.00 -0.82 1.83; H6 2.63 -0.60 2.70; C7 1.37 -2.17 1.72; C8 2.20 -3.36 1.63; H9 1.70 -4.24 2.09; H10 3.24 -3.21 1.98; O11 0.06 -2.35 2.10; O12 -2.52 0.61 1.26; Mo(s) 0.92 -0.17 -1.46; Mo(s) -1.70 0.40 -0.68; Mo(s) -0.63 -2.10 0.28; Mo(s) 0.10 2.39 0.04; Mo(s) 3.45 -0.67 0.06; Mo(s) 2.67 1.85 -0.61; Mo(s) 1.81 -2.69 -0.60; Mo(s) 2.65 -5.08 0.05; Mo(s) -4.10 0.85 0.10"}}, "run_times": ["a search for a fragment's poses with the learned potential PET-MAD (95 atoms): 981 s on 16 vCPUs (Intel Xeon).", "a search for a step's saddles with the learned potential PET-MAD (96 atoms): 1,426 s on 16 vCPUs (AMD EPYC).", "rev-vdW-DF2 search for a saddle and its ends in our DFT code, with the learned potential PET-MAD choosing the steps, 2 runs (96 atoms): 686 to 1,424 s each on 16 vCPUs (AMD EPYC, Intel Xeon).", "rev-vdW-DF2 relaxation of a slab in our DFT code (84 atoms): 71 s on 16 vCPUs (Intel Xeon).", "rev-vdW-DF2 single point on a slab in our DFT code, with a search for lower electronic states, 3 runs (84 to 96 atoms): 55 to 1,343 s each on 16 vCPUs (AMD EPYC, Intel Xeon).", "r²SCAN+rVV10 single point on a slab in our DFT code, with a search for lower electronic states, 2 runs (84 to 96 atoms): 183 to 482 s each on 16 vCPUs (AMD EPYC, Intel Xeon).", "optB88-vdW single point on a slab in our DFT code, with a search for lower electronic states, 2 runs (84 to 96 atoms): 81 to 143 s each on 16 vCPUs (Intel Xeon).", "RPBE single point on a slab in our DFT code, with a search for lower electronic states, 2 runs (84 to 96 atoms): 80 to 168 s each on 16 vCPUs (AMD EPYC, Intel Xeon).", "searches for saddles and their ends with a learned potential, and not DFT (96 atoms): 16 s on one shared H100.", "rev-vdW-DF2 force constants of an adsorbate by finite differences in our DFT code, 2 runs (96 atoms): 861 to 907 s each on 16 vCPUs (AMD EPYC)."]}